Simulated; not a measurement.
{"formula": "Mg3IrZn8", "space_group": "R3m", "property": "plasma frequency and Fermi velocity", "method": {"name": "r²SCAN", "program": "The DFT code and BoltzTraP2 26.3.1", "known_error": "In our tests on 28 metals, its plasma frequencies missed the measured ones by 13% in the median and were mostly too high, most of all in the magnets Fe and FeSn, at 1.7 and 2.6 times the measured."}, "notes": ["BoltzTraP2 interpolated the bands from 290 irreducible k-points. The sums over the Fermi surface are at 300 K, without spin–orbit coupling. The plasma frequency is Drude's, unscreened. All electrons are taken to have one mean free path λ, which isn't calculated. Correlations that make electrons heavier are left out."], "values": {"plasma_frequency_eV": 3.62, "rms_fermi_velocity_1e5_m_per_s": 5.95, "resistivity_times_mean_free_path_1e-16_ohm_m2": 24.4, "lowest_plasma_frequency_eV": 3.55, "highest_plasma_frequency_eV": 3.75, "resistivity_times_mean_free_path_along_best_axis_1e-16_ohm_m2": 20.7, "resistivity_times_mean_free_path_along_worst_axis_1e-16_ohm_m2": 26.8}, "structure": {"cell": {"a": 5.017, "c": 24.67}, "sites": [["Mg", "3a", 0, 0, 0], ["Mg", "3a", 0, 0, 0.1295], ["Mg", "3a", 0, 0, 0.513], ["Ir", "3a", 0, 0, 0.63], ["Zn", "3a", 0, 0, 0.3169], ["Zn", "3a", 0, 0, 0.8165], ["Zn", "9b", 0.1664, 0.8336, 0.9027], ["Zn", "9b", 0.1689, 0.8311, 0.3978]], "relaxed_in": "r²SCAN", "starting_structure": "a calculated one from the Alexandria database"}, "ground_state": {"method": "r²SCAN", "program": "dft", "energy_above_hull_meV_per_atom": 58, "magnetic_order": "none"}, "notes_on_the_results": {"notes": ["The plasma frequency is 3.55 eV in the ab plane and 3.75 along c, with a root mean square of 3.62. On their own k-mesh, these sums have 0.21 states per eV and atom at the Fermi level.", "The resistivity times λ is 26.8 × 10⁻¹⁶ Ω m² in the ab plane and 20.7 along c, with a harmonic mean of 24.4."]}, "run_times": {"this_property": ["r²SCAN single point with band energies (12 atoms, 256 k-points, bands at 58 k-points): 46 s on 4 vCPUs (AMD EPYC).", "r²SCAN single point with band energies, 4 runs (12 atoms, 256 k-points): from 13 s (bands at 132 k-points) to 33 s (bands at 320 k-points) on 16 vCPUs, summing to 93 s.", "BoltzTraP2, band interpolation and Boltzmann transport, 3 runs (12 atoms, 3 bands): from 5 s (58 irreducible k-points) to 6 s (290 irreducible k-points) on 4 vCPUs (Intel Xeon), summing to 17 s.", "Together these used 29 vCPU-minutes."]}}